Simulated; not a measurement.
{"material": "amorphous Ca₀.₈Hf₀.₂O₁.₂ on SiGe₃", "family": "amorphous insulators on silicon, germanium and other cubic channels", "design": {"channel": "SiGe3", "host": "Ca", "guest": "Hf", "share": 0.2, "nitrogen": 0}, "what": "one periodic stack of amorphous Ca₀.₈Hf₀.₂O₁.₂ and SiGe₃(001), with two interfaces", "formula": "Ca48Hf12Ge64O88Si24", "method": "A stack is periodic, with two abrupt interfaces on SiGe₃(001), and has no native oxide, interlayer, hydrogen or fixed charge. The insulator has just enough extra anions to take the electrons of the faces' cut bonds. The channel is an unstrained, ordered cell of eight atoms, and not a random alloy. The insulator was melted and quenched between the faces by the learned potential PET-MAD, with every mass set to 25 u, under restraints that keep the channel whole, its back bonds free of anions, the anions apart and the film unpolarised. Then r²SCAN relaxed it for up to about eight steps at one k-point, with the channel's inner planes held, and lined up the two sides by the potentials at their atoms. The insulator's edges are medians over 6 cells of the glass alone, which PET-MAD quenched and r²SCAN relaxed. They are from PBE0 with 1/ε∞ of exact exchange, in one snapshot of PET-MAD's zero-point and 300 K vibrations. The channel's edges are HSE06's at r²SCAN's lattice, with the valence edge raised as spin–orbit coupling raises r²SCAN's. The code is our DFT code, but for the channel's lattice and spin–orbit shift and the glass's ε∞, which are VASP's.", "check_against_measurements": {"summary": "This method failed its check, against internal photoemission from one group on 12 channels and photoemission from seven groups on silicon. Between channels, a change in the insulator's conduction edge over the channel's valence edge was 0.68 eV off (root mean square), where 0.5 was allowed and predicting no change gives 0.70. A change of insulator was 0.69 eV off for electrons, against 0.64, and 0.87 for holes, against 0.92. Without silica, both were about twice as far off as predicting no change. Against internal photoemission, the conduction edges of insulators other than silica lay 0.5 eV too low on silicon, on average, and 0.5 eV too high on germanium. Barriers for holes were 0.7 eV too high on average, and Al₂O₃'s and HfO₂'s on silicon 0.9 to 2.3 eV too high. Nine of the alloy channels weren't compared, SiGe among them. The channel's gap, which the barrier for electrons subtracts, is unchecked, as are the density, the permittivity and the bonds.", "properties": {}}, "caveats": ["The potential feels no long-range field, and it sets where the ions near the interface end up, and so the interface's dipole. Melting eight pairs again in r²SCAN moved their mean barriers by up to 0.7 eV, and the standard errors leave that out.", "A stack has a gap if r²SCAN gives it over 0.3 eV at its one k-point. The others are averaged in, and the mean is unsound if they are the majority.", "By our own rule, a cell is partly crystallised if its cations' strongest Bragg peak is over half a perfect crystal's. Glassy ones have 0.15 to 0.4 of it, and some lie between.", "The hybrid's gaps of these glasses can miss those of real films by about 2 eV either way. Silica's is 9.9 eV against a measured 8.9 (Afanas'ev and Stesmans, 2000)."], "this_stack": {"electron_barrier_ev": 1.769, "hole_barrier_ev": 2.638, "r2scan_gap_at_one_k_point_ev": 0.961}, "mean_of_all_stacks": {"electron_barrier_ev": 2.04, "hole_barrier_ev": 2.367, "percent_with_a_gap": 100.0}, "partly_crystallised": false, "strongest_bragg_peak_of_the_cations": 0.171, "mean_atom_of_the_channel_faces": {"bonds_to_insulator_anions": 2.062, "bonds_to_insulator_cations": 0.0, "bonds_along_the_face": 0.0, "share_with_under_four_bonds": 0.0}, "largest_force_left_ev_angstrom": 0.113, "quench_ps": 13.8, "structure_from_learned_potential": {"lattice_angstrom": [[11.229, 0.0, 0.0], [0.0, 11.229, 0.0], [0.0, 0.0, 40.546]], "sites_fractional": [["Ge", 0.0133, 0.033, 0.3444], ["Ge", 0.2248, 0.2413, 0.3427], ["Ge", 0.9894, 0.4763, 0.3458], ["Ge", 0.2701, 0.7812, 0.3407], ["Ge", 0.4978, 0.9879, 0.3449], ["Ge", 0.7593, 0.3204, 0.3754], ["Ge", 0.5309, 0.5302, 0.345], ["Ge", 0.7423, 0.7397, 0.3388], ["Ge", 0.3754, 0.1269, 0.3123], ["Ge", 0.3783, 0.6253, 0.3097], ["Ge", 0.8497, 0.1438, 0.3152], ["Ge", 0.8799, 0.6153, 0.3092], ["Si", 0.1204, 0.3753, 0.3075], ["Si", 0.125, 0.8906, 0.3096], ["Si", 0.6444, 0.3704, 0.3193], ["Si", 0.6293, 0.8821, 0.3078], ["Si", 0.2534, 0.0043, 0.2765], ["Si", 0.2494, 0.5, 0.2769], ["Si", 0.7569, 0.0047, 0.2769], ["Si", 0.7488, 0.4918, 0.2784], ["Ge", 0.9916, 0.2451, 0.2772], ["Ge", 0.0043, 0.7532, 0.2774], ["Ge", 0.5091, 0.2561, 0.2808], ["Ge", 0.5024, 0.7538, 0.2759], ["Ge", 0.1264, 0.1236, 0.2423], ["Ge", 0.3736, 0.3764, 0.2423], ["Ge", 0.1264, 0.6236, 0.2423], ["Ge", 0.3736, 0.8764, 0.2423], ["Ge", 0.6264, 0.1236, 0.2423], ["Ge", 0.8736, 0.3764, 0.2423], ["Ge", 0.6264, 0.6236, 0.2423], ["Ge", 0.8736, 0.8764, 0.2423], ["Ge", 0.0014, 0.9986, 0.2069], ["Ge", 0.2486, 0.2514, 0.2069], ["Ge", 0.0014, 0.4986, 0.2069], ["Ge", 0.2486, 0.7514, 0.2069], ["Ge", 0.5014, 0.9986, 0.2069], ["Ge", 0.7486, 0.2514, 0.2069], ["Ge", 0.5014, 0.4986, 0.2069], ["Ge", 0.7486, 0.7514, 0.2069], ["Ge", 0.3736, 0.1236, 0.1723], ["Ge", 0.3736, 0.6236, 0.1723], ["Ge", 0.8736, 0.1236, 0.1723], ["Ge", 0.8736, 0.6236, 0.1723], ["Si", 0.1264, 0.3764, 0.1723], ["Si", 0.1264, 0.8764, 0.1723], ["Si", 0.6264, 0.3764, 0.1723], ["Si", 0.6264, 0.8764, 0.1723], ["Si", 0.2486, 0.9986, 0.1385], ["Si", 0.2486, 0.4986, 0.1385], ["Si", 0.7486, 0.9986, 0.1385], ["Si", 0.7486, 0.4986, 0.1385], ["Ge", 0.0014, 0.2514, 0.1385], ["Ge", 0.0014, 0.7514, 0.1385], ["Ge", 0.5014, 0.2514, 0.1385], ["Ge", 0.5014, 0.7514, 0.1385], ["Ge", 0.1264, 0.1236, 0.1039], ["Ge", 0.3736, 0.3764, 0.1039], ["Ge", 0.1264, 0.6236, 0.1039], ["Ge", 0.3736, 0.8764, 0.1039], ["Ge", 0.6264, 0.1236, 0.1039], ["Ge", 0.8736, 0.3764, 0.1039], ["Ge", 0.6264, 0.6236, 0.1039], ["Ge", 0.8736, 0.8764, 0.1039], ["Ge", 0.9999, 0.9991, 0.0679], ["Ge", 0.2496, 0.2513, 0.0649], ["Ge", 0.0094, 0.49, 0.0675], ["Ge", 0.2548, 0.7457, 0.07], ["Ge", 0.4968, 0.0047, 0.0678], ["Ge", 0.7508, 0.2507, 0.0683], ["Ge", 0.5025, 0.5004, 0.0662], ["Ge", 0.748, 0.7519, 0.0667], ["Ge", 0.3705, 0.1207, 0.0291], ["Ge", 0.3699, 0.6248, 0.0316], ["Ge", 0.8681, 0.1181, 0.0328], ["Ge", 0.8772, 0.6118, 0.0349], ["Si", 0.1324, 0.3749, 0.0268], ["Si", 0.1352, 0.8728, 0.0378], ["Si", 0.6379, 0.3814, 0.0328], ["Si", 0.6249, 0.8895, 0.033], ["Si", 0.2543, 0.9675, 0.9986], ["Si", 0.2349, 0.5288, 0.9927], ["Si", 0.7241, 0.0273, 0.9955], ["Si", 0.7827, 0.4742, 0.9965], ["Ge", 0.9797, 0.2497, 0.9958], ["Ge", 0.0266, 0.7309, 0.0059], ["Ge", 0.526, 0.2436, 0.9995], ["Ge", 0.4777, 0.7815, 0.0006], ["O", 0.7662, 0.9897, 0.8745], ["O", 0.3402, 0.2942, 0.8385], ["O", 0.0139, 0.1909, 0.5168], ["O", 0.3595, 0.879, 0.9839], ["O", 0.1239, 0.1347, 0.3616], ["O", 0.4929, 0.3171, 0.9628], ["O", 0.5094, 0.0524, 0.9163], ["O", 0.5395, 0.7443, 0.9622], ["O", 0.5055, 0.3803, 0.8858], ["O", 0.7674, 0.1897, 0.4005], ["O", 0.2929, 0.2515, 0.9186], ["Ca", 0.3292, 0.5823, 0.4778], ["Ca", 0.5007, 0.2914, 0.4917], ["O", 0.8699, 0.9615, 0.8139], ["O", 0.6563, 0.6504, 0.4485], ["Ca", 0.2806, 0.6906, 0.7955], ["O", 0.1345, 0.5688, 0.4942], ["Ca", 0.2841, 0.0892, 0.8183], ["Hf", 0.1774, 0.8916, 0.867], ["Ca", 0.7802, 0.6238, 0.4093], ["O", 0.6395, 0.1393, 0.9862], ["O", 0.8706, 0.637, 0.5675], ["O", 0.9083, 0.3524, 0.3615], ["Ca", 0.388, 0.6927, 0.9253], ["Hf", 0.1698, 0.61, 0.8722], ["Ca", 0.3267, 0.0601, 0.9298], ["O", 0.8738, 0.3701, 0.9821], ["Ca", 0.8012, 0.8747, 0.6673], ["Ca", 0.8794, 0.6697, 0.6208], ["Hf", 0.559, 0.8365, 0.752], ["O", 0.9763, 0.2761, 0.8813], ["O", 0.8348, 0.0323, 0.5329], ["Ca", 0.7658, 0.6662, 0.7196], ["Ca", 0.96, 0.5997, 0.5218], ["O", 0.6982, 0.8619, 0.716], ["O", 0.9584, 0.7887, 0.9703], ["Hf", 0.5115, 0.7613, 0.8413], ["Hf", 0.6938, 0.9739, 0.8296], ["O", 0.5178, 0.9373, 0.8475], ["O", 0.6164, 0.6613, 0.7527], ["Ca", 0.8821, 0.7987, 0.8674], ["Ca", 0.8331, 0.9474, 0.7554], ["O", 0.1213, 0.6183, 0.9838], ["O", 0.8702, 0.3867, 0.8168], ["O", 0.5048, 0.4902, 0.4899], ["O", 0.1767, 0.008, 0.9677], ["O", 0.4883, 0.287, 0.4382], ["Ca", 0.2364, 0.9315, 0.7468], ["O", 0.0261, 0.9483, 0.8865], ["Hf", 0.3027, 0.0569, 0.4804], ["O", 0.2951, 0.2292, 0.4888], ["Ca", 0.8271, 0.3172, 0.4531], ["O", 0.9663, 0.7025, 0.4387], ["O", 0.1229, 0.4641, 0.8422], ["Hf", 0.0522, 0.1456, 0.7732], ["Ca", 0.0323, 0.8356, 0.7943], ["Ca", 0.5886, 0.1234, 0.4318], ["Hf", 0.4026, 0.4693, 0.8474], ["O", 0.9542, 0.0072, 0.4625], ["Ca", 0.7675, 0.9792, 0.3943], ["Ca", 0.9869, 0.9748, 0.9452], ["O", 0.2274, 0.1353, 0.7665], ["O", 0.1572, 0.7438, 0.7563], ["Ca", 0.6769, 0.0159, 0.4993], ["O", 0.089, 0.161, 0.8211], ["Ca", 0.2964, 0.2872, 0.4287], ["Ca", 0.7776, 0.6422, 0.7987], ["O", 0.6845, 0.7973, 0.5085], ["O", 0.7827, 0.4108, 0.886], ["Ca", 0.8476, 0.2831, 0.924], ["Ca", 0.2619, 0.5302, 0.3833], ["Ca", 0.6478, 0.1697, 0.7728], ["O", 0.6939, 0.9462, 0.4451], ["Hf", 0.8624, 0.3607, 0.7687], ["O", 0.898, 0.7058, 0.678], ["O", 0.6428, 0.9688, 0.7781], ["O", 0.6734, 0.3648, 0.7763], ["Ca", 0.5303, 0.5114, 0.776], ["Ca", 0.6909, 0.5906, 0.8873], ["Ca", 0.0612, 0.5138, 0.4399], ["Ca", 0.7426, 0.7568, 0.9668], ["O", 0.8136, 0.7883, 0.3754], ["O", 0.8491, 0.177, 0.7616], ["Ca", 0.1309, 0.7794, 0.48], ["Ca", 0.1188, 0.3316, 0.4948], ["O", 0.2687, 0.3277, 0.3756], ["Ca", 0.55, 0.8139, 0.4658], ["Ca", 0.546, 0.4759, 0.4311], ["Hf", 0.9942, 0.0136, 0.5089], ["Ca", 0.8312, 0.2493, 0.5272], ["O", 0.9683, 0.8217, 0.5124], ["O", 0.46, 0.5134, 0.3825], ["O", 0.2503, 0.0594, 0.434], ["O", 0.5662, 0.5334, 0.8328], ["Ca", 0.3274, 0.8849, 0.4118], ["Hf", 0.3951, 0.3818, 0.9257], ["Ca", 0.0144, 0.6568, 0.7295], ["O", 0.9777, 0.9733, 0.3841], ["Ca", 0.8377, 0.8236, 0.4672], ["O", 0.0351, 0.3082, 0.4451], ["Ca", 0.2011, 0.3611, 0.7975], ["O", 0.738, 0.4266, 0.4085], ["Hf", 0.9376, 0.4484, 0.8605], ["O", 0.6874, 0.783, 0.832], ["O", 0.3137, 0.5087, 0.9597], ["Ca", 0.9426, 0.6181, 0.9393], ["O", 0.8007, 0.8394, 0.6146], ["O", 0.757, 0.5526, 0.9643], ["O", 0.2117, 0.9052, 0.8174], ["O", 0.6458, 0.6335, 0.3589], ["O", 0.3497, 0.4901, 0.7971], ["O", 0.0329, 0.5438, 0.8978], ["O", 0.8484, 0.4463, 0.4983], ["O", 0.4767, 0.0264, 0.4805], ["O", 0.083, 0.7375, 0.8461], ["Ca", 0.6772, 0.583, 0.5005], ["Ca", 0.8099, 0.8279, 0.5564], ["Ca", 0.0156, 0.7665, 0.3886], ["O", 0.3042, 0.4964, 0.8925], ["O", 0.2182, 0.7465, 0.3813], ["O", 0.5341, 0.7234, 0.89], ["O", 0.2258, 0.7625, 0.8994], ["O", 0.4206, 0.8955, 0.7309], ["O", 0.9764, 0.1775, 0.9574], ["O", 0.7997, 0.7342, 0.9147], ["O", 0.2723, 0.0426, 0.8746], ["O", 0.4627, 0.7671, 0.793], ["Ca", 0.6318, 0.9087, 0.9101], ["O", 0.3863, 0.8775, 0.3566], ["Ca", 0.176, 0.2731, 0.8743], ["O", 0.3355, 0.7829, 0.459], ["O", 0.3428, 0.6503, 0.8472], ["Ca", 0.938, 0.0948, 0.8549], ["O", 0.0336, 0.9853, 0.7526], ["O", 0.6419, 0.154, 0.8284], ["Ca", 0.4849, 0.1372, 0.8701], ["O", 0.2608, 0.4844, 0.4352], ["O", 0.8835, 0.7515, 0.7627], ["O", 0.5548, 0.0142, 0.3843], ["O", 0.0415, 0.3225, 0.7633], ["Ca", 0.6785, 0.3534, 0.8383], ["O", 0.7709, 0.9625, 0.9627], ["O", 0.8519, 0.6031, 0.8493], ["O", 0.8703, 0.51, 0.7436], ["O", 0.0427, 0.5544, 0.3807], ["O", 0.6938, 0.2136, 0.4878], ["Ca", 0.0475, 0.1188, 0.4223], ["O", 0.1757, 0.968, 0.504]]}, "structure_after_r2scan": {"lattice_angstrom": [[11.229, 0.0, 0.0], [0.0, 11.229, 0.0], [0.0, 0.0, 40.546]], "sites_fractional": [["Ge", 0.0075, 0.0356, 0.3443], ["Ge", 0.2194, 0.2426, 0.3431], ["Ge", 0.9831, 0.4773, 0.3467], ["Ge", 0.2678, 0.7846, 0.3413], ["Ge", 0.4935, 0.9885, 0.3449], ["Ge", 0.753, 0.3247, 0.3772], ["Ge", 0.5246, 0.5312, 0.3456], ["Ge", 0.736, 0.7407, 0.3393], ["Ge", 0.3714, 0.1284, 0.313], ["Ge", 0.3743, 0.6273, 0.3099], ["Ge", 0.8444, 0.1464, 0.3144], ["Ge", 0.8748, 0.6169, 0.3099], ["Si", 0.1157, 0.3759, 0.3082], ["Si", 0.1223, 0.8921, 0.3098], ["Si", 0.6395, 0.3725, 0.3203], ["Si", 0.6267, 0.8838, 0.3081], ["Si", 0.2526, 0.0045, 0.2764], ["Si", 0.2472, 0.4988, 0.2769], ["Si", 0.7565, 0.0043, 0.2765], ["Si", 0.7467, 0.4914, 0.2784], ["Ge", 0.9907, 0.2439, 0.2768], ["Ge", 0.0033, 0.7522, 0.2775], ["Ge", 0.5081, 0.2557, 0.2808], ["Ge", 0.5018, 0.7538, 0.2759], ["Ge", 0.1264, 0.1236, 0.2423], ["Ge", 0.3736, 0.3764, 0.2423], ["Ge", 0.1264, 0.6236, 0.2423], ["Ge", 0.3736, 0.8764, 0.2423], ["Ge", 0.6264, 0.1236, 0.2423], ["Ge", 0.8736, 0.3764, 0.2423], ["Ge", 0.6264, 0.6236, 0.2423], ["Ge", 0.8736, 0.8764, 0.2423], ["Ge", 0.0014, 0.9986, 0.2069], ["Ge", 0.2486, 0.2514, 0.2069], ["Ge", 0.0014, 0.4986, 0.2069], ["Ge", 0.2486, 0.7514, 0.2069], ["Ge", 0.5014, 0.9986, 0.2069], ["Ge", 0.7486, 0.2514, 0.2069], ["Ge", 0.5014, 0.4986, 0.2069], ["Ge", 0.7486, 0.7514, 0.2069], ["Ge", 0.3736, 0.1236, 0.1723], ["Ge", 0.3736, 0.6236, 0.1723], ["Ge", 0.8736, 0.1236, 0.1723], ["Ge", 0.8736, 0.6236, 0.1723], ["Si", 0.1264, 0.3764, 0.1723], ["Si", 0.1264, 0.8764, 0.1723], ["Si", 0.6264, 0.3764, 0.1723], ["Si", 0.6264, 0.8764, 0.1723], ["Si", 0.2486, 0.9986, 0.1385], ["Si", 0.2486, 0.4986, 0.1385], ["Si", 0.7486, 0.9986, 0.1385], ["Si", 0.7486, 0.4986, 0.1385], ["Ge", 0.0014, 0.2514, 0.1385], ["Ge", 0.0014, 0.7514, 0.1385], ["Ge", 0.5014, 0.2514, 0.1385], ["Ge", 0.5014, 0.7514, 0.1385], ["Ge", 0.1264, 0.1236, 0.1039], ["Ge", 0.3736, 0.3764, 0.1039], ["Ge", 0.1264, 0.6236, 0.1039], ["Ge", 0.3736, 0.8764, 0.1039], ["Ge", 0.6264, 0.1236, 0.1039], ["Ge", 0.8736, 0.3764, 0.1039], ["Ge", 0.6264, 0.6236, 0.1039], ["Ge", 0.8736, 0.8764, 0.1039], ["Ge", 0.9971, 0.0006, 0.0688], ["Ge", 0.2478, 0.2524, 0.0656], ["Ge", 0.0079, 0.4915, 0.0681], ["Ge", 0.253, 0.7467, 0.0703], ["Ge", 0.494, 0.0067, 0.0683], ["Ge", 0.7483, 0.2519, 0.0686], ["Ge", 0.5005, 0.5014, 0.0671], ["Ge", 0.7465, 0.7532, 0.0676], ["Ge", 0.3656, 0.1211, 0.0294], ["Ge", 0.3688, 0.6253, 0.032], ["Ge", 0.8661, 0.1193, 0.0333], ["Ge", 0.8748, 0.6147, 0.0361], ["Si", 0.1288, 0.3758, 0.0278], ["Si", 0.1277, 0.8718, 0.0389], ["Si", 0.631, 0.3806, 0.0333], ["Si", 0.6216, 0.8895, 0.0342], ["Si", 0.2461, 0.9675, 0.0006], ["Si", 0.2297, 0.5291, 0.995], ["Si", 0.719, 0.029, 0.9976], ["Si", 0.7769, 0.478, 0.9993], ["Ge", 0.9748, 0.254, 0.9969], ["Ge", 0.0214, 0.732, 0.0058], ["Ge", 0.5189, 0.2436, 0.9995], ["Ge", 0.4731, 0.7852, 0.0014], ["O", 0.7388, 0.9849, 0.877], ["O", 0.3139, 0.2879, 0.8394], ["O", 0.9998, 0.1916, 0.5182], ["O", 0.3496, 0.8773, 0.9862], ["O", 0.1175, 0.1364, 0.362], ["O", 0.4812, 0.3123, 0.9624], ["O", 0.4858, 0.0526, 0.9179], ["O", 0.5318, 0.7543, 0.9622], ["O", 0.4824, 0.3584, 0.8851], ["O", 0.7629, 0.1937, 0.4026], ["O", 0.2663, 0.2555, 0.9207], ["Ca", 0.316, 0.5838, 0.4784], ["Ca", 0.4865, 0.2918, 0.4921], ["O", 0.8445, 0.9452, 0.8177], ["O", 0.6475, 0.652, 0.4497], ["Ca", 0.2689, 0.6741, 0.7924], ["O", 0.1207, 0.5698, 0.4943], ["Ca", 0.2723, 0.0851, 0.8185], ["Hf", 0.1566, 0.898, 0.8683], ["Ca", 0.7682, 0.6261, 0.4094], ["O", 0.6344, 0.1399, 0.9875], ["O", 0.8589, 0.6423, 0.5685], ["O", 0.9044, 0.3557, 0.3651], ["Ca", 0.3717, 0.6895, 0.9283], ["Hf", 0.1595, 0.6158, 0.8728], ["Ca", 0.3041, 0.0628, 0.9307], ["O", 0.869, 0.3758, 0.9846], ["Ca", 0.7736, 0.8727, 0.6683], ["Ca", 0.8703, 0.6748, 0.6217], ["Hf", 0.5366, 0.8345, 0.7532], ["O", 0.9533, 0.2804, 0.8812], ["O", 0.8206, 0.0324, 0.5332], ["Ca", 0.743, 0.6617, 0.7211], ["Ca", 0.9476, 0.6, 0.5231], ["O", 0.6764, 0.8594, 0.7178], ["O", 0.9518, 0.7873, 0.9701], ["Hf", 0.4729, 0.772, 0.8433], ["Hf", 0.6677, 0.9679, 0.8321], ["O", 0.4845, 0.948, 0.8467], ["O", 0.5938, 0.6588, 0.7546], ["Ca", 0.866, 0.8093, 0.8693], ["Ca", 0.8124, 0.9414, 0.7579], ["O", 0.1197, 0.6211, 0.9857], ["O", 0.8545, 0.393, 0.8187], ["O", 0.4917, 0.4909, 0.4906], ["O", 0.1649, 0.0074, 0.9702], ["O", 0.4759, 0.2879, 0.4389], ["Ca", 0.214, 0.9274, 0.749], ["O", 0.006, 0.9586, 0.8885], ["Hf", 0.2885, 0.0572, 0.4812], ["O", 0.2815, 0.2293, 0.4897], ["Ca", 0.8169, 0.3172, 0.454], ["O", 0.9576, 0.7058, 0.4389], ["O", 0.1109, 0.4745, 0.8424], ["Hf", 0.0316, 0.1419, 0.7752], ["Ca", 0.0142, 0.8273, 0.7968], ["Ca", 0.5805, 0.1272, 0.4318], ["Hf", 0.383, 0.4607, 0.8479], ["O", 0.9427, 0.0089, 0.4631], ["Ca", 0.7593, 0.9817, 0.3943], ["Ca", 0.9736, 0.9795, 0.9468], ["O", 0.2068, 0.1316, 0.768], ["O", 0.1352, 0.7385, 0.7576], ["Ca", 0.6611, 0.0167, 0.4998], ["O", 0.0655, 0.1538, 0.8232], ["Ca", 0.2835, 0.2881, 0.4295], ["Ca", 0.7537, 0.6456, 0.8006], ["O", 0.6715, 0.7993, 0.5092], ["O", 0.7722, 0.4307, 0.8891], ["Ca", 0.84, 0.2981, 0.9261], ["Ca", 0.2561, 0.5314, 0.3831], ["Ca", 0.6336, 0.1668, 0.7758], ["O", 0.6807, 0.9476, 0.4456], ["Hf", 0.8453, 0.3602, 0.7708], ["O", 0.8727, 0.7061, 0.679], ["O", 0.6209, 0.9657, 0.7802], ["O", 0.6587, 0.3594, 0.7787], ["Ca", 0.5175, 0.5009, 0.7774], ["Ca", 0.6737, 0.6096, 0.8834], ["Ca", 0.0528, 0.5149, 0.4395], ["Ca", 0.7346, 0.7599, 0.9684], ["O", 0.8051, 0.7901, 0.3764], ["O", 0.8329, 0.1731, 0.765], ["Ca", 0.115, 0.7806, 0.48], ["Ca", 0.1052, 0.3319, 0.4962], ["O", 0.2616, 0.3282, 0.3765], ["Ca", 0.5382, 0.8146, 0.4658], ["Ca", 0.5351, 0.4763, 0.4319], ["Hf", 0.9805, 0.0142, 0.5095], ["Ca", 0.8171, 0.2505, 0.5277], ["O", 0.9543, 0.8229, 0.5129], ["O", 0.4542, 0.5146, 0.3833], ["O", 0.2351, 0.0607, 0.435], ["O", 0.5474, 0.5172, 0.8344], ["Ca", 0.3118, 0.8867, 0.4125], ["Hf", 0.3781, 0.3781, 0.9261], ["Ca", 0.9912, 0.6548, 0.7306], ["O", 0.9698, 0.9746, 0.3838], ["Ca", 0.8241, 0.8243, 0.4676], ["O", 0.0249, 0.3095, 0.4464], ["Ca", 0.1812, 0.3579, 0.7989], ["O", 0.7289, 0.4292, 0.4107], ["Hf", 0.9256, 0.458, 0.8616], ["O", 0.6516, 0.777, 0.836], ["O", 0.3054, 0.5043, 0.9618], ["Ca", 0.9223, 0.6187, 0.9386], ["O", 0.7872, 0.8421, 0.6155], ["O", 0.7469, 0.5569, 0.9676], ["O", 0.195, 0.9042, 0.8191], ["O", 0.6388, 0.6353, 0.3596], ["O", 0.336, 0.4792, 0.7969], ["O", 0.0256, 0.545, 0.8996], ["O", 0.8343, 0.4443, 0.5008], ["O", 0.4618, 0.0273, 0.4816], ["O", 0.0627, 0.7446, 0.8505], ["Ca", 0.6639, 0.5837, 0.5015], ["Ca", 0.7961, 0.8318, 0.5572], ["Ca", 0.0072, 0.7669, 0.388], ["O", 0.303, 0.5084, 0.8948], ["O", 0.2113, 0.7472, 0.3813], ["O", 0.5075, 0.7292, 0.8911], ["O", 0.2212, 0.7727, 0.8992], ["O", 0.3965, 0.8896, 0.7319], ["O", 0.9676, 0.1849, 0.9581], ["O", 0.7816, 0.7382, 0.9159], ["O", 0.2479, 0.0521, 0.8758], ["O", 0.4405, 0.7685, 0.7941], ["Ca", 0.6082, 0.9078, 0.9142], ["O", 0.384, 0.8784, 0.3585], ["Ca", 0.1518, 0.2468, 0.875], ["O", 0.3213, 0.7845, 0.4596], ["O", 0.3217, 0.646, 0.8453], ["Ca", 0.905, 0.0976, 0.8558], ["O", 0.0117, 0.9795, 0.7561], ["O", 0.6333, 0.1518, 0.8312], ["Ca", 0.4675, 0.1439, 0.872], ["O", 0.2521, 0.4862, 0.4354], ["O", 0.8629, 0.7472, 0.7642], ["O", 0.554, 0.0217, 0.3835], ["O", 0.0233, 0.3199, 0.7651], ["Ca", 0.6663, 0.3516, 0.842], ["O", 0.7663, 0.9642, 0.9647], ["O", 0.842, 0.6132, 0.8493], ["O", 0.849, 0.5065, 0.7445], ["O", 0.0393, 0.5568, 0.3811], ["O", 0.6798, 0.2146, 0.4882], ["Ca", 0.0335, 0.1211, 0.422], ["O", 0.1625, 0.9696, 0.5055]]}, "definitions": "The barrier for holes is the channel's valence edge less the insulator's, and that for electrons is the insulator's conduction edge less the channel's. By our own rule, the glass's valence edge passes over one filled level for every 20 anions, which in oxides usually puts it 0.2 to 0.7 eV under the highest, and with nitrogen can put it further. Its conduction edge passes over up to as many empty levels that are spread over fewer than ten atoms.", "run_times": ["r²SCAN and HSE06 on the channel's crystal in our DFT code (8 atoms): 227 s on 16 vCPUs (AMD EPYC).", "melt, quench and vibrations of the glass with PET-MAD, 6 runs (110 atoms): 959 to 2,317 s each on 4 vCPUs (AMD EPYC, Intel Xeon).", "r²SCAN relaxation of the glass in our DFT code, 6 runs (110 atoms): 158 to 1,323 s each on 16 vCPUs (AMD EPYC, Intel Xeon).", "levels of the glass in our DFT code, once with HSE06 and twice with dielectric-dependent PBE0, 6 runs (110 atoms): 441 to 880 s each on 16 vCPUs (AMD EPYC, Intel Xeon).", "melt and quench of the insulator on the channel with PET-MAD, 10 runs (236 atoms): 836 to 1,448 s each on 16 vCPUs (AMD EPYC, Intel Xeon).", "r²SCAN relaxation of the stack in our DFT code, 10 runs (236 atoms): 307 to 1,165 s each on 16 vCPUs (AMD EPYC, Intel Xeon)."]}